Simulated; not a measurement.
{"formula": "Mg2InCr3S8", "space_group": "R-3m", "property": "band gap", "method": {"name": "HSE06, without phonons or spin–orbit coupling", "program": "dft", "known_error": "In our tests on 44 magnetic insulators of 3d metals, HSE06 missed the measured gap, mostly an edge of absorption, by 0.7 eV on average, and was usually too wide."}, "notes": ["Whether the gap is direct is judged in the zone of the magnetic cell, which is twice as large as the crystal's primitive cell and folds its bands.", "HSE06 can open a false gap in a magnetic chalcogenide, pnictide or intermetallic compound of V, Cr, Fe, Co or Ni that is really a metal, or make a real gap far too wide: in one of our tests three times the measured one.", "Excitations within a partly filled d shell can absorb light far below this gap.", "HSE06 with spin–orbit coupling isn't set up here for magnets.", "Spin–orbit coupling, which is left out, may change this gap.", "The remaining notes are on the crystal's structure and ground state.", "r²SCAN can choose the wrong magnetic order, or give one to a crystal that really has none."], "structure": {"cell": {"a": 7.269, "c": 18.119}, "sites": [["Mg", "6c", 0, 0, 0.3748], ["In", "3a", 0, 0, 0], ["Cr", "9d", 0.5, 0, 0.5], ["S", "6c", 0, 0, 0.2376], ["S", "18h", 0.1556, 0.8444, 0.0933]], "relaxed_in": "r²SCAN", "starting_structure": "a calculated one from the Materials Project"}, "values": {"band_gap_eV": 2.69, "gap_type": "indirect", "least_direct_gap_eV": 2.74, "band_gap_with_spin_orbit_eV": null}, "ground_state": {"method": "r²SCAN", "program": "dft", "energy_above_hull_meV_per_atom": 18, "band_gap_eV": 1.88, "magnetic_order": "antiferromagnetic"}, "run_times": {"this_property": ["HSE06 single point with band energies (28 atoms, 16 k-points, bands at 2 k-points, spin-polarised): 55 s on 16 vCPUs (AMD EPYC)."]}}